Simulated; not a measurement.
{"formula": "Co3PtN", "space_group": "Pm-3m", "property": "magnetic ground state among collinear orders", "method": {"name": "r²SCAN", "program": "dft", "known_error": "On metals of V to Ni other than oxides and halides in our tests, it told rightly whether a magnet has a net moment or is an antiferromagnet in 82 of 96, made strong magnets' net moments 14% too large on average, and gave moments to 13 of 22 that have no magnetic order. Its competing phases and elements may have used any of our builds. Put on one zero, their energies agreed within 0.13 meV per atom in nine of ten, but about one magnetic run in fifty ended in another state."}, "notes": ["The moments are spins alone, and a site's is that within a sphere whose radius is about 0.4 of its atom's shortest bond.", "The values with spin–orbit coupling rest on a further run, with no atom moved and the spins started along c. All the others leave it out.", "Moments that are too large can reverse the polarisation's sign, as they do in iron.", "In our tests r²SCAN made most magnetic metals' net moments too large, a few by over half. A weak moment can be several times too large, and even a large one may not be real."], "caution": "Some of these results are doubtful; see the notes after them.", "structure": {"cell": {"a": 3.791}, "sites": [["Co", "3c", 0, 0.5, 0.5], ["Pt", "1a", 0, 0, 0], ["N", "1b", 0.5, 0.5, 0.5]], "relaxed_in": "r²SCAN", "starting_structure": "a calculated one from the Open Quantum Materials Database"}, "values": {"magnetic_order": "ferromagnetic", "kind_of_order_is_decided_in_this_method": true, "net_moment_μB_per_formula_unit": 5.59, "magnetisation_T": 1.2, "site_moments_μB": {"Co": 1.7, "Pt": 0.3, "N": 0.14}, "spin_polarisation_at_fermi_level_percent": -84, "with_spin_orbit": {"sizes_of_spin_moments_μB": {"Co": 1.68, "Pt": 0.3}, "net_spin_moment_μB_per_formula_unit": 5.53}, "without_it_on_the_same_k_points": {"sizes_of_spin_moments_μB": {"Co": 1.69, "Pt": 0.29}, "net_spin_moment_μB_per_formula_unit": 5.53}, "list_of_orders": [{"order": "parallel spins", "energy_meV_per_magnetic_atom": 0}, {"order": "spins opposed in 1/4 of the Co–Co pairs at 2.68 Å and half of the bridged Co–Co pairs at 3.79 Å", "energy_meV_per_magnetic_atom": 104}, {"order": "spins opposed in 1/3 of the Co–Co pairs at 2.68 Å and 1/3 of the bridged Co–Co pairs at 3.79 Å", "energy_meV_per_magnetic_atom": 107}, {"order": "spins opposed in half of the Co–Co pairs at 2.68 Å and all of the bridged Co–Co pairs at 3.79 Å", "energy_meV_per_magnetic_atom": 198}]}, "ground_state": {"method": "r²SCAN", "program": "dft", "energy_above_hull_meV_per_atom": 58}, "notes_on_the_results": {"notes": ["By their coarse meshes of k-points, the list's energies can be several meV off.", "The polarisation is averaged over about 0.1 eV, and is negative since it favours the minority spin.", "The pairs that N bridges at over 140° are Co–N–Co at 3.79 Å (180°).", "This is the lowest state found from nine collinear starts. The list's distances and energies, per Co, are from rougher runs with fewer k-points, on the structure relaxed from parallel spins. With the two compared states relaxed and with the full k-points, the best other state (spins opposed in 1/3 of the Co–Co pairs at 2.68 Å and 1/3 of bridged Co–Co at 3.79 Å) lies 81 meV per Co higher. The list leaves out further states, from +153 up."]}}